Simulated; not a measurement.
{"film": "amorphous Ga–Zn oxide (Ga:Zn = 2:1)", "defect": "an oxygen vacancy", "method": "Plane-wave PAW DFT in VASP 6.6.1, with the potentials In_d, Ga_d_GW, Zn, O and H, at 450 eV, in a periodic amorphous cell of about 72 metal atoms, made self-consistent at the one k-point (¼, ¼, ¼). Each run begins with a rough one in PBEsol, which in a charged cell gives a BRMIX warning, as it starts from neutral atoms. Every run is a single point at a structure that r²SCAN relaxed in our DFT code, in a cell that a learned potential had quenched. A defect's structure is a minimum from a search about one site. It needn't be the lowest there, nor its charge the stable one. The cell has one defect for about 100 O, and a uniform background cancels any charge. Its O are matched to the perfect film's by the least movement, which also names any vacant site, and a distance from the defect is from the nearest of that site and its H. r²SCAN and LAK are meta-GGAs, and HSE06 is a screened hybrid. A quadrupole coupling, as NMR sees it, is C_Q = eQV_zz/h, where V_zz is the largest principal value in size of the electric field gradient at the nucleus, with the atoms at rest and no spin. η is that tensor's asymmetry, from 0 to 1, and near 1 the sign of C_Q means little. Q is 2.85783 for ²H, −25.58 for ¹⁷O, 772 for ¹¹⁵In, 107 for ⁷¹Ga and 122 for ⁶⁷Zn, in mb (Pyykkö, Mol. Phys. 116, 1328, 2018), the last good to 8%. The cores are frozen, so their polarisation is left out. The atoms described are any H, any hydroxyl's O, the nearest metal to any H on metal and, where electrons are trapped, the nearby metal or pair of metals whose spheres gain most s electrons in r²SCAN. Beside an H, those must also match the metals that hold the electrons in our DFT code. If that leaves no O or no metal, the most changed one is added, which is that within 4 Å whose 1s level the defect moves most, up or down. In, Ga and Zn count as bonded to O within 2.65, 2.35 and 2.5 Å, and to H within 2.45, 2.2 and 2.25, and H to O within 1.3.", "film's_making": "The film is modelled by 8 cubic, periodic and stoichiometric cells of 168 atoms, with no surface and no hydrogen of their own. A learned potential cooled each from a melt, at 10 K/ps from 1,900 to 700 K, at no pressure. r²SCAN relaxed the cells to zero pressure, though a cube keeps a shear stress of about 1 GPa, and aged them: it put a vacancy (neutral, and +2) or a proton at each O, or a hydride beside each metal atom, relaxed, undid that and relaxed again, and kept any form that was over 0.04 eV lower with no O–O or metal–metal bond. A wider search can still find lower ones. A sputtered or ALD film isn't made so, and its structure may differ.", "known_errors": "Against PySCF's r²SCAN with all electrons in 11 small molecules, the gradients at In, Ga and Zn were on average 10 to 12% too small with the usual potentials, and 2 to 4% with semicore ones, which free the next s and p shells. With either they were about 4% too small at O, and 3% too large at H. In four cells of amorphous InGaZnO₄, semicore potentials raised In's by 10%, Ga's by 9% and Zn's by 4%. No value here is corrected for that. In five defects' cells with the usual potentials, a cutoff of 600 eV or four k-points moved an element's in r²SCAN by under 1% on average. No larger cell was tried, and no second code has repeated a film.", "lab_check": "Against seven measured couplings of Zn, Ga and O in crystalline oxides and hydroxides, r²SCAN's median miss was 20%, which misses our bar of 15%, LAK's 20% and HSE06's 18%. r²SCAN's were 20 to 26% too small at three Ga, 43% at the one Zn, and up to 17% too large at three O. With semicore potentials, which we tried afterwards, its median miss was 18%. We found none at In or H, or in a film.", "series": "Quadrupole couplings: oxygen vacancies in amorphous Ga–Zn oxide (Ga:Zn = 2:1)", "cell": {"name": "cell 5, site 118", "atoms_with_no_defect": "Ga48 Zn24 O96", "side_Å": 12.79, "film's_density_g/cm³": 5.08}, "charge": "+2", "metals_about_the_vacant_site_in_the_perfect_film": "Ga2Zn2", "atoms_within_4_Å_of_the_defect_or_described_below,_by_their_numbers_in_this_cell,_xyz_in_Å": "the vacant site: 0.00 0.00 0.00; Ga 29: -1.91 -0.43 -0.91; O 108: 1.24 0.90 -1.71; Zn 54: 1.10 2.08 -0.30; O 96: -2.21 0.36 0.79; Ga 33: -1.05 -0.38 2.18; O 83: -0.82 -2.04 1.46; O 109: -0.85 -0.74 -2.40; Zn 53: 2.29 -0.64 -1.28; Zn 71: 0.92 -2.54 0.73; O 99: -0.14 1.04 2.75; O 118: 1.41 -2.31 -1.17; O 147: 1.87 -1.32 1.98; O 156: 2.32 1.56 1.26; Ga 1: 0.13 0.65 -3.16; O 153: -2.54 -2.08 -0.47; O 106: 0.28 3.22 1.06; Ga 19: 3.16 -0.07 1.53; O 144: -3.16 0.74 -1.77; Ga 3: 1.22 2.43 2.59; O 146: 3.81 -0.35 -0.19; O 133: -1.69 3.39 -1.01", "about_this_form": ["The perfect film here is a lower form of the cell, to which the search for this defect led."], "nuclei": [{"nucleus": "¹⁷O of atom 96", "is": "the most changed O within 4 Å", "neighbours_(and_how_many_O_each_metal_has)": "Ga at 1.90 Å (4 O), Ga at 1.90 Å (4 O), Ga at 1.95 Å (4 O)", "from_the_defect_Å": 2.37, "in_the_perfect_film": "Ga at 1.80 Å (4 O), Ga at 1.87 Å (4 O), Ga at 2.07 Å (5 O)", "moved_from_there_Å": 0.2, "in_the_perfect_film_in_r²SCAN": {"C_Q_MHz": 5.94, "η": 0.91}, "C_Q_MHz": {"r²SCAN": 7.31, "LAK": 6.97, "HSE06": 7.48}, "η": {"r²SCAN": 0.28, "LAK": 0.29, "HSE06": 0.27}}, {"nucleus": "⁷¹Ga of atom 29", "is": "the most changed metal within 4 Å", "neighbours": "O at 1.82, 1.85, 1.90 and 1.91 Å; nearest metal Ga at 3.02 Å", "from_the_defect_Å": 2.16, "in_the_perfect_film": "O at 1.88, 1.90, 1.93, 1.96 and 2.07 Å; nearest metal Ga at 2.75 Å", "moved_from_there_Å": 0.31, "in_the_perfect_film_in_r²SCAN": {"C_Q_MHz": 10.1, "η": 0.31}, "C_Q_MHz": {"r²SCAN": 28.1, "LAK": 28.2, "HSE06": 29.2}, "η": {"r²SCAN": 0.44, "LAK": 0.44, "HSE06": 0.45}}], "other_atoms_within_4_Å": {"columns": "the atom (and its neighbours), its distance from the defect in Å, C_Q in MHz in the perfect film in r²SCAN, the same here in r²SCAN, LAK and HSE06, and η here in r²SCAN", "rows": ["O 108 (GaZn2) 2.30 3.78 5.44 5.12 5.57 0.07", "Zn 54 (4 O, was 5 O) 2.37 23.9 -30.0 -30.0 -31.9 0.32", "Ga 33 (4 O) 2.45 -22.0 -35.7 -36.0 -37.4 0.91", "O 83 (Ga2Zn, was Ga3Zn) 2.64 -2.83 5.35 5.12 5.46 0.52", "O 109 (Ga2Zn) 2.65 5.97 6.25 5.87 6.43 0.71", "Zn 53 (3 O, was 4 O) 2.70 44.4 54.9 55.7 55.1 0.05", "Zn 71 (4 O) 2.80 24.1 19.5 19.9 19.8 0.54", "O 99 (Ga2Zn) 2.94 -4.63 -5.59 -5.31 -5.77 0.72", "O 118 (GaZn2) 2.95 4.99 4.30 4.07 4.43 0.79", "O 147 (Ga2Zn) 3.02 5.23 5.31 4.97 5.48 0.32", "O 156 (Ga2Zn2) 3.07 -1.75 -1.74 -1.63 -1.88 0.67", "Ga 1 (4 O) 3.23 11.6 17.1 16.9 17.5 0.22", "O 153 (Ga3) 3.32 5.80 5.36 4.99 5.56 0.42", "O 106 (Ga3Zn) 3.40 -1.28 1.62 1.54 1.64 0.80", "Ga 19 (4 O) 3.52 -13.3 -11.8 -11.8 -12.5 0.88", "O 144 (Ga3) 3.70 5.94 5.35 5.07 5.50 0.27", "Ga 3 (6 O) 3.76 14.5 13.0 13.2 13.3 0.74", "O 146 (GaZn2) 3.83 5.44 5.40 5.09 5.52 0.36", "O 133 (Ga2Zn) 3.92 -2.44 -2.47 -2.29 -2.60 0.08"]}, "run_times": ["r²SCAN ground state, with core levels and field gradients, in VASP, 2 runs (167 to 168 atoms): 728 to 752 s each on 16 vCPUs (AMD EPYC, Intel Xeon).", "LAK ground state, with core levels and field gradients, in VASP (167 atoms): 1,524 s on 16 vCPUs (Intel Xeon).", "HSE06 ground state, with core levels and field gradients, in VASP (167 atoms): 3,244 s on 16 vCPUs (AMD EPYC)."]}